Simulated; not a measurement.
{"formula": "Ba3Ga2Sn4", "space_group": "C2/m", "property": "orbital make-up of the electronic states", "method": {"name": "r²SCAN, with Löwdin's projections of the states", "program": "our DFT code", "known_error": "In our tests on 61 crystals, our DFT code and VASP agreed within 0.05 eV on a centre and 1 point on a share nine times in ten, but another choice of orbitals often changes a share by 10 to 60% of itself, and typically moves a centre by 0.1 eV, or by 0.3 for an early metal's d and 0.7 for a metal's p."}, "notes": ["Our DFT code projects the states on free atoms' orbitals, made orthogonal by Löwdin's method, and our own script averages over energy, so counts and shares are approximate.", "A shell's centre is the mean energy of the middle 80% of its filled states, over all its element's atoms, and its marks are the means around their 10% and 90% points. Its count includes its share of the bonds, so a formally empty shell has one too.", "Energies are from the Fermi level, and states are counted down to −17 eV. A shell may have gaps between its marks, so its centre is a mean and needn't be a level. Weight in a distant band can pull a mark far out, and the centre too.", "Densities of states are of both spins, and are converged to about 5%, except beside narrow peaks and in dips. Those at the Fermi level are averaged over about 0.1 eV, so beside a steep edge they take in its tail.", "The rest of the states lies in shells that aren't named, such as most elements' outer s, or in no orbital, as between the atoms. Most metals' empty p shells aren't projected on, so their neighbours' counts and shares take in part of that weight.", "The empty d shell of Ba is projected on for the shares, and not for the counts.", "The d shell of Ba is wide enough to take in part of the neighbours' states, so its weight at the Fermi level can be too high.", "These states are calculated without spin–orbit coupling, which would split Ba 5p and Sn 5p."], "values": {"filled_shells": {"Ba 5p": {"electrons_per_atom": 6.0, "centre_eV": -14.19, "lower_mark_eV": -14.4, "upper_mark_eV": -13.8}, "Ga 4s": {"electrons_per_atom": 1.3, "centre_eV": -6.49, "lower_mark_eV": -9.3, "upper_mark_eV": -3.1}, "Ga 4p": {"electrons_per_atom": 2.2, "centre_eV": -3.34, "lower_mark_eV": -8.5, "upper_mark_eV": -1.0}, "Sn 5s": {"electrons_per_atom": 1.5, "centre_eV": -7.28, "lower_mark_eV": -9.2, "upper_mark_eV": -3.7}, "Sn 5p": {"electrons_per_atom": 3.2, "centre_eV": -2.24, "lower_mark_eV": -6.4, "upper_mark_eV": -0.7}}, "states_at_the_fermi_level_per_eV_per_atom": 0.13, "mean_states_per_eV_per_atom_in_ranges_from_the_fermi_level": {"−1.5 to 0 eV": 0.47, "−0.3 to 0 eV": 0.16, "0 to 0.3 eV": 0.14, "0 to 1.5 eV": 0.48}, "shares_at_the_fermi_level_percent": {"Sn 5p": 52, "Ba 5d": 28, "Ga 4p": 7, "Ga 4s": 4, "Sn 5s": 3, "the rest": 6}, "states_at_the_fermi_level_per_eV_per_atom_of_its_element": {"Ba 5d": 0.11, "Ga 4s": 0.025, "Ga 4p": 0.037, "Sn 5s": 0.009, "Sn 5p": 0.15}}, "structure": {"cell": {"a": 13.557, "b": 4.668, "c": 9.726, "beta": 108.8}, "sites": [["Ba", "2a", 0, 0, 0], ["Ba", "4i", 0.3862, 0, 0.3223], ["Ga", "4i", 0.2923, 0, 0.657], ["Sn", "4i", 0.1139, 0, 0.3924], ["Sn", "4i", 0.294, 0, 0.9466]], "relaxed_in": "r²SCAN", "starting_structure": "a calculated one from the Alexandria database"}, "ground_state": {"method": "r²SCAN", "program": "our DFT code", "energy_above_hull_meV_per_atom": 28, "magnetic_order": "none"}, "notes_on_the_results": {"notes": ["Within 1.5 eV of the Fermi level the density of states, per eV and atom and averaged over about 0.1 eV, is highest (0.69) at −1.15 eV. Within 1.5 eV of the Fermi level it is lowest (0.11) at +0.05 eV.", "The remaining notes are on the crystal's structure and ground state.", "Another structure of this formula, one from Alexandria in space group C2/m too but with its atoms arranged differently, lies 13 meV per atom below the crystal."]}, "run_times": {"this_property": ["Our DFT code, r²SCAN single point with density of states, 2 runs (9 atoms, 256 k-points, 1,575-point k-mesh for the density of states): 41 to 46 s each on 16 vCPUs (AMD EPYC).", "Of these, the runs added for the analysis of the shells (methods run: r²SCAN) used 12 vCPU-minutes.", "Of these, the runs added for the analysis of the Fermi level (methods run: r²SCAN) used 11 vCPU-minutes.", "A calculation may also rest on runs that weren't added for it."]}}